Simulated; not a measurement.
{"formula": "Ta2Rh4Zn3", "space_group": "C2/m", "property": "Bader charges", "method": {"name": "r²SCAN, with Bader's analysis of the density", "program": "our DFT code", "known_error": "In our tests on over 100 crystals, our DFT code's and VASP's mean charges of an element differed by 0.01 e in the median, and by about 0.3 e at most, in perchlorates, where our DFT code's match a calculation with all the electrons."}, "notes": ["Sites are numbered by element in the order of the structure's list, and are given only where an element's atoms differ by 0.05 e or more.", "A Bader charge is not an oxidation state: in a salt it's usually smaller, and in an alloy it also counts how the atoms share the space.", "Our own script averages the atoms' charges, and gives any maximum of the density on a bond between two like atoms of a non-metal or metalloid to those atoms.", "Electrons between the atoms, as in an electride, count as an atom's unless the density has a maximum there.", "The values leave out spin–orbit coupling."], "values": {"mean_charges_e": {"Ta": 1.44, "Rh": -0.85, "Zn": 0.18}, "charges_of_unlike_sites_e": {"Zn1": 0.27, "Zn2": 0.13}, "mean_basin_volumes_Å3": {"Ta": 13.1, "Rh": 17.1, "Zn": 11.9}}, "structure": {"cell": {"a": 8.134, "b": 3.991, "c": 8.177, "beta": 101.04}, "sites": [["Ta", "4i", 0.3274, 0, 0.7809], ["Rh", "4i", 0.0126, 0, 0.3294], ["Rh", "4i", 0.337, 0, 0.1099], ["Zn", "2a", 0, 0, 0], ["Zn", "4i", 0.3429, 0, 0.4436]], "relaxed_in": "r²SCAN", "starting_structure": "a calculated one from the Alexandria database"}, "ground_state": {"method": "r²SCAN", "program": "our DFT code", "energy_above_hull_meV_per_atom": 61, "magnetic_order": "none"}, "run_times": {"this_property": ["Our DFT code, r²SCAN single point with Bader charges (9 atoms, 768 k-points): 18 s on 16 vCPUs (AMD EPYC)."]}}